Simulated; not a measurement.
{"formula": "Sb2Te", "space_group": "P-3m1", "property": "vacancy", "of": {"defect": "Te vacancy", "charge": 0}, "method": {"name": "r²SCAN+rVV10 supercell, relaxed in a fixed cell", "program": "dft", "known_error": "In 25 pure metals the vacancy's energy was 0.3 eV from the measured one on average and up to 1.1 eV off; no alloy or metallic compound was checked, and of magnetic compounds only two oxides, whose O vacancies were 0.3 and 0.9 eV too high."}, "notes": ["An element's sites are numbered in the order in which the structure lists them.", "The values leave out spin–orbit coupling."], "caution": "The crystal's structure or ground state is in some doubt; see the notes after the results.", "values": {"formation_energy_with_its_atom_put_in_its_element_eV": null, "element_as": null, "change_of_net_moment_muB": null}, "structure": {"cell": {"a": 4.31, "c": 17.787}, "sites": [["Sb", "2c", 0, 0, 0.3489], ["Sb", "2d", "1/3", "2/3", 0.11], ["Sb", "2d", "1/3", "2/3", 0.4343], ["Te", "1a", 0, 0, 0], ["Te", "2d", "1/3", "2/3", 0.7948]], "relaxed_in": "r²SCAN+rVV10", "starting_structure": "a calculated one from the Materials Project"}, "ground_state": {"method": "r²SCAN+rVV10", "program": "dft", "energy_above_hull_meV_per_atom": 6, "magnetic_order": "none"}, "notes_on_the_results": {"notes": ["Its energy isn't settled. The electrons or holes that it frees crowd the bands of so small a supercell, which can make its energy far too high. In a supercell of 63 atoms that repeats every 11.4 Å, the calculation gave 1.03 eV for the vacancy on Te1, against trigonal Te (space group P3_121). The vacancy is set against the supercell relaxed without it, which lies 0.02 eV above the undistorted crystal. A lone vacancy's energy in this crystal may be very different, so nothing here counts as a value. A learned potential (PET-OMat) gave DFT its first guess.", "The remaining notes are on the crystal's structure and ground state.", "The ground state's bands, in r²SCAN+rVV10, touch or overlap only slightly, and that functional can close a real gap."]}, "run_times": {"this_property": ["The learned potential PET-OMat, relaxations of a supercell with a vacancy (62 atoms, 2 defect positions): 39 s on 16 vCPUs (Intel Xeon).", "r²SCAN+rVV10 relaxation in a fixed cell, 5 runs (9 k-points): from 48 s (62 atoms, 8 steps) to 3.2 min (62 atoms, 13 steps) on 16 vCPUs (AMD EPYC), summing to 7.7 min.", "r²SCAN+rVV10 single point, 12 runs: from 18 s (62 atoms, 9 k-points) to 1.7 min (63 atoms, 24 k-points) on 16 vCPUs (AMD EPYC), summing to 12 min.", "r²SCAN+rVV10 single point, 2 runs (9 atoms): 7 s (63 k-points) and 12 s (168 k-points) on 4 vCPUs (AMD EPYC).", "Together these used 5.4 vCPU-hours.", "Its runs, timed or not, include those on the perfect crystal, but not any shared ones behind its element's energy."]}}